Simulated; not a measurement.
{"formula": "RbI3", "space_group": "Pnma", "property": "point defect", "of": {"defect": "Te on I's site", "site": ["I", "4c", 0.1253, 0.25, 0.5443]}, "method": {"name": "r²SCAN+rVV10 supercell at one k-point, searched from several starting structures in PBEsol, corrected for its size, and set against HSE06's band edges", "program": "VASP 6.6.1, with our DFT code for the band edges and the permittivity, and pydefect 0.10.1 for the correction", "known_error": "Twenty-four acceptors' levels were 0.26 eV from measured ones on average, and mostly too deep; formation energies were 0.5 eV off for Schottky and Frenkel pairs, nearly all in halides, and a like calculation of neutral oxygen vacancies was 0.8 eV off."}, "notes": ["The remaining notes are on the crystal's structure and ground state.", "The gap of a halide in r²SCAN+rVV10 is typically 25 to 35% too narrow, by our tests.", "With spin–orbit coupling a gap in r²SCAN+rVV10 is usually too narrow, so it needn't be nearer the real one than the gap without."], "caution": "Some of these results are doubtful; see the notes after them.", "structure": {"cell": {"a": 10.742, "b": 6.556, "c": 9.73}, "sites": [["Rb", "4c", 0.1695, 0.25, 0.0272], ["I", "4c", 0.1253, 0.25, 0.5443], ["I", "4c", 0.3428, 0.25, 0.3468], ["I", "4c", 0.4228, 0.25, 0.7625]], "relaxed_in": "r²SCAN+rVV10", "starting_structure": "a calculated one from the Materials Project"}, "values": {"host_band_gap_eV": 2.58, "stable_charges": [1, -1], "further_charges_may_be_stable": true, "transition_levels": [{"charges": "+1/-1", "above_valence_band_eV": 1.04, "below_conduction_band_eV": 1.54}], "formation_energy_with_fermi_level_at_valence_band_top_eV": {"+1": 0.39, "0": 1.49, "-1": 2.47}, "formation_energy_with_fermi_level_in_mid_gap_eV": 1.18, "growth_for_these_energies": {"chemical_potentials_from_elements_at_0_K_eV": {"Te": -0.73, "I": -0.1}, "in_equilibrium_with": ["solid RbI from the Materials Project", "solid Rb₂TeI₆ from the Materials Project"]}, "capture_of_a_carrier": {"charge_before": 0, "captures": "electron", "zero_phonon_line_eV": 1.6, "relaxation_energy_eV": 0.59, "mean_phonon_energy_meV": 9, "huang_rhys_factor": 69.4, "classical_barrier_to_nonradiative_capture_eV": 0.43, "emission_peak_if_radiative_eV": 1.01, "emission_width_at_300_K_eV": 0.41}}, "ground_state": {"method": "r²SCAN+rVV10", "program": "our DFT code", "energy_above_hull_meV_per_atom": 0, "magnetic_order": "none"}, "notes_on_the_results": {"notes": ["Charges from +1 to −1 were calculated, in a supercell of 48 atoms whose images lie 9.7 Å apart. There, at one mean-value k-point, away from Γ, VASP relaxed eleven defect structures with PBEsol, and then, with r²SCAN+rVV10, the best at each charge that the defect held. A relaxation stops, often at its first step in the second functional, once it is predicted to gain under 4 meV more in the first or 8 meV in the second, and that gain is counted. One that runs out of steps may have up to 50 meV left. The size correction (after Kumagai and Oba) uses a static permittivity of 4.9 to 10.8 by axis. Of three sites it is on the one that is lowest at a charge of −1, by 0.84 and 0.99 eV in PBEsol. Its other charges were started only there, and on another site its levels may differ.", "Aligned by the mean electrostatic potential, HSE06's valence-band top lies 0.37 eV below r²SCAN+rVV10's, and its conduction-band bottom 0.24 eV above r²SCAN+rVV10's, whose gap is 1.97 eV with the supercell's settings. These values leave out spin–orbit coupling, which narrows the ground state's gap by 0.15 eV. Unless it is said below, a deep level stays put while those edges move, so its depth changes by that edge's shift.", "The level (+1/−1) takes more than one electron at once, but there the charge 0 lies 0.06 eV higher, so near that a negative U isn't shown.", "At a charge of −1, it has 3 I at 2.95 to 3.03 Å, where I had 2 I at 2.88 to 3.02 Å, and lies 0.3 Å off the site. At a charge of +1, it has 4 I at 2.81 to 3.15 Å, where I had 2 I at 2.88 to 3.02 Å, and lies 1.4 Å off the site.", "By these energies the crystal can't form from I₂ at 1000 K and 1 bar (−1.06 eV for I), so the growth that needs the least of that gas is taken, whether or not it is the best.", "At a charge of 0 the defect can capture an electron from the conduction-band bottom, which frees 1.60 eV. The atoms then move, by 10.6 amu^½ Å in mass-weighted distance, and give 0.59 eV to phonons, so the emission peaks at 1.01 eV. Of that relaxation, 0.11 eV is the correction for the cell's size, mostly for the ions' polarisation beyond it. The motion and its forces are only those within the cell. By the forces that set off that motion, the phonons' mean energy is 9 meV, and so the Huang–Rhys factor is 69. That makes the band 0.17 eV wide at half its height in the cold, and 0.41 eV at 300 K. The two states' parabolas cross 0.43 eV up, which is the classical barrier to capture without light. Any error in HSE06's gap passes into these energies. This capture is at the level (0/−1), 0.98 eV above the valence-band top and 1.60 eV below the conduction-band bottom. That isn't among the levels above, since the state at a charge of 0 misses being stable by 0.06 eV where it comes nearest. In that state, with one unpaired electron and 62% of the atoms' spin on one Te, it has 3 I at 2.89 to 3.20 Å, where I had 2 I at 2.88 to 3.02 Å, and lies 0.4 Å off the site. Stiff modes rule the phonons' mean energy, so the Huang–Rhys factor is a lower bound. The electron is taken from its band's edge, though by this method it first traps itself in this crystal, by 0.95 eV, which would lower the zero-phonon line by as much. In our tests in GaN, this method's emission peaks were 0.15 to 0.9 eV too low.", "With the Fermi level less than 0.11 eV below the conduction-band bottom its energy is below zero, so it would form until it had pushed the Fermi level back.", "Only the nearest neighbours are listed, so longer bonds may be left out. HSE06 often makes so wide a gap too narrow, by a few tenths of an eV or, in the widest, by over 2 eV, so levels may lie further from one edge or both than is given, and one just inside the true gap may be missed. The edges' error also passes into the formation energies of charged states, and of those with a shallow or localised carrier."]}, "run_times": {"this_property": ["Our DFT code, r²SCAN single point, 2 runs (16 atoms): 20 s (16 k-points) and 33 s (60 k-points) on 4 vCPUs (AMD EPYC).", "Our DFT code, r²SCAN single point with band energies, 3 runs (16 atoms, 16 k-points): from 17 s (bands at 27 k-points) to 28 s (bands at 54 k-points) on 16 vCPUs (AMD EPYC), summing to 71 s.", "Our DFT code, r²SCAN single point with band energies (16 atoms, 16 k-points, bands at 4 k-points): 17 s on 4 vCPUs (AMD EPYC).", "Our DFT code, HSE06 single point with band energies (16 atoms, 16 k-points, bands at 3 k-points): 3.0 min on 32 vCPUs (AMD EPYC).", "Our DFT code, r²SCAN single point with band energies (16 atoms, 45 k-points, bands at 4 k-points): 22 s on 4 vCPUs (AMD EPYC).", "Our DFT code, r²SCAN DFPT Γ-point phonons, permittivity and Born charges with their ground state (16 atoms, 24 k-points, further k-points of its own for the field's response): 46 s on 16 vCPUs (AMD EPYC).", "pydefect, finite-size charge corrections, 12 runs: 2 to 3 s each on 4 vCPUs, summing to 29 s.", "Its runs, timed or not, include those on the perfect crystal, and any on an element, but not those behind its hull of competing phases."]}}